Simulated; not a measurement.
{"formula": "ZrTe3O8", "space_group": "Ia-3", "property": "relaxed structure and ground state", "method": {"name": "HSEsol", "program": "dft", "in_general": "The crystal is relaxed with density functional theory in a plane-wave PAW code, using HSEsol, a hybrid of PBEsol with a quarter of exact exchange at short range, with spin. DFT starts from a learned potential's guess (PET-MAD or PET-OMat) where that lies near the starting structure, and from the starting structure too where the guess goes far. A few collinear magnetic orders are tried wherever a moment survives, and the relaxation keeps the starting symmetry unless such an order lowers it. All this is at 0 K, for perfectly ordered crystals, without zero-point energy, spin–orbit coupling, a Hubbard U or long-range dispersion forces. Here r²SCAN relaxes each crystal first and searches its magnetic orders. HSEsol then relaxes it again on a coarser k-mesh, and its energy is corrected to the usual mesh by the change that r²SCAN shows between the two. In HSE06, where we tested it, that leaves an error of about 2 meV per atom in an insulator, and up to 20 in a metal. Where both functionals give a crystal no moments and a gap of over 0.15 eV, and r²SCAN shows that the coarser mesh displaces its structure, that is corrected in the same way.", "caveats": ["HSEsol keeps HSE06's screening length, which HSE06's authors chose partly by its agreement with 13 solids' measured band gaps, and this crystal may have been among them."]}, "values": {"volume_Å3_per_atom": 14.86, "density_g_per_cm3": 5.61, "formation_energy_eV_per_atom": -1.698, "band_gap_eV": 5.15, "least_direct_gap_eV": 5.15, "magnetic_order": "none"}, "structure": {"cell": {"a": 11.257}, "sites": [["Zr", "8a", 0, 0, 0], ["Te", "24d", 0.2038, 0, 0.25], ["O", "16c", 0.1658, 0.1658, 0.1658], ["O", "48e", 0.0647, 0.1395, 0.5999]], "relaxed_in": "HSEsol", "starting_structure": "a measured one from the Crystallography Open Database", "before_relaxation": {"space_group": "Ia-3", "cell": {"a": 11.308}, "sites": [["Zr", "8a", 0, 0, 0], ["Te", "24d", 0.2064, 0, 0.25], ["O", "16c", 0.1707, 0.1707, 0.1707], ["O", "48e", 0.0621, 0.138, 0.6035]]}}, "measured": ["Measured at an unlisted temperature: a = 11.308 Å (Zeitschrift für Kristallographie - New Crystal Structures 218, 293, 2003; COD 8100418). The relaxed volume is 1.4% smaller. In the measured cell, the relaxed fractional coordinates put every atom within 0.10 Å of its measured place."], "notes_on_the_results": {"notes": ["Relaxed ZrTe₃O₈: space group Ia-3, 48 atoms in the primitive cell, 14.86 Å³ per atom, 5.61 g/cm³", "Neighbours: Zr has 6 O at 2.06 Å [ZrO₆ octahedron]. Te has 4 O (2 at 1.86 and 2 at 2.14 Å, the nearest two 102° apart). O1 has 3 Te at 2.14 Å. O2 has 1 Te at 1.86 Å and 1 Zr at 2.06 Å (Te–O–Zr 136°).", "Formation energy: −1.698 eV per atom, from ω-Zr (space group P6/mmm; HSEsol puts this form 12 meV per atom lower than hcp Zr), trigonal Te (space group P3_121) and O₂ molecules.", "Magnetism: no moments.", "r²SCAN had relaxed the crystal to 15.40 Å³ per atom.", "Band gap (HSEsol): 5.15 eV, direct, at Γ. On this structure r²SCAN's gap is 4.38 eV, and direct."]}, "run_times": {"this_calculation": ["The learned potential PET-MAD, first guess at the structure, which DFT may not use (48 atoms): 19 s on 4 vCPUs (AMD EPYC).", "r²SCAN single point, 3 runs (48 atoms): from 10 s (4×4×4 k-mesh) to 21 s (3×3×3 k-mesh, spin-polarised) on 16 vCPUs (Intel Xeon), summing to 43 s.", "r²SCAN single point (48 atoms, 2×2×2 k-mesh): 10 s on 4 vCPUs (AMD EPYC).", "r²SCAN relaxation (48 atoms, 3×3×3 k-mesh, 7 steps): 9 s on 16 vCPUs (AMD EPYC).", "HSEsol relaxation (48 atoms, 2×2×2 k-mesh, 6 steps): 9.8 min on 16 vCPUs (Intel Xeon).", "r²SCAN single point with band energies, 2 runs (48 atoms, 3×3×3 k-mesh): 8 s (bands at 2 k-points) and 26 s (bands at 25 k-points) on 16 vCPUs (Intel Xeon).", "HSEsol single point (48 atoms, 2×2×2 k-mesh): 2.0 min on 16 vCPUs (Intel Xeon).", "Together these used 3.6 vCPU-hours."]}}